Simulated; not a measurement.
{"formula": "Ba3PbFe2O9", "space_group": "P-3m1", "property": "plasma frequency and Fermi velocity", "method": {"name": "r²SCAN+U (U = 2.5 eV on Fe)", "program": "The DFT code and BoltzTraP2 26.3.1", "known_error": "In our tests on 28 metals, its plasma frequencies missed the measured ones by 13% in the median and were mostly too high, most of all in the magnets Fe and FeSn, at 1.7 and 2.6 times the measured."}, "notes": ["BoltzTraP2 interpolated the bands from 336 irreducible k-points. The sums over the Fermi surface are at 300 K, without spin–orbit coupling. The plasma frequency is Drude's, unscreened. All electrons are taken to have one mean free path λ, which isn't calculated. Correlations that make electrons heavier are left out.", "These figures depend on the U, and this method can leave a real Mott insulator metallic.", "These are the figures of the magnetic order that is given, and can change much with that order.", "The remaining notes are on the crystal's structure and ground state.", "r²SCAN+U can choose the wrong magnetic order, or give one to a crystal that really has none."], "caution": "The crystal's structure or ground state is in some doubt; see the notes after the results.", "values": {"plasma_frequency_eV": 2.03, "rms_fermi_velocity_1e5_m_per_s": 3.94, "resistivity_times_mean_free_path_1e-16_ohm_m2": 49.6, "lowest_plasma_frequency_eV": 2.01, "highest_plasma_frequency_eV": 2.04, "resistivity_times_mean_free_path_along_best_axis_1e-16_ohm_m2": 49.1, "resistivity_times_mean_free_path_along_worst_axis_1e-16_ohm_m2": 49.8, "spin_polarisation_of_current_percent": 100}, "structure": {"cell": {"a": 5.747, "c": 7.048}, "sites": [["Ba", "1a", 0, 0, 0], ["Ba", "2d", "1/3", "2/3", 0.3266], ["Pb", "1b", 0, 0, 0.5], ["Fe", "2d", "1/3", "2/3", 0.8408], ["O", "3e", 0.5, 0, 0], ["O", "6i", 0.1746, 0.8254, 0.6794]], "relaxed_in": "r²SCAN+U (U = 2.5 eV on Fe)", "starting_structure": "a calculated one from the Alexandria database"}, "ground_state": {"method": "r²SCAN+U", "program": "dft", "energy_above_hull_meV_per_atom": 48, "magnetic_order": "ferromagnetic", "kind_of_order_is_decided_in_this_method": false}, "notes_on_the_results": {"notes": ["The plasma frequency is 2.04 eV in the ab plane and 2.01 along c, with a root mean square of 2.03.", "The resistivity times λ is 49.8 × 10⁻¹⁶ Ω m² in the ab plane and 49.1 along c, with a harmonic mean of 49.6.", "The mean plasma frequency is 2.03 eV for the majority spin and 0.03 eV for the minority spin, which add in squares. In these sums the two spins have 0.14 and 0.00 states per eV and atom. With one relaxation time, the current's spin polarisation is 100%, in favour of the majority spin.", "The remaining notes are on the crystal's structure and ground state.", "The magnetic order is undecided, since the lowest states are too close to rank with confidence.", "The Fe ions lie on a symmetry axis and, by a rough count from the net moment, may have their d level partly filled, and no run started from a Jahn–Teller distortion that alternates from ion to ion. So r²SCAN+U could have missed a gap that needs such a distortion, or an order of the orbitals or charges.", "The crystal comes out as a metal with its U, which suits insulators: a U favours moments, and an order of charges or orbitals that would open a gap can be missed."]}, "run_times": {"this_property": ["r²SCAN+U single point with band energies, 5 runs (15 atoms, 486 k-points, spin-polarised): from 21 s (bands at 55 k-points) to 37 s (bands at 320 k-points) on 16 vCPUs (AMD EPYC), summing to 2.5 min.", "BoltzTraP2, band interpolation and Boltzmann transport, 3 runs (15 atoms, 14 bands): from 4 s (55 irreducible k-points) to 5 s (131 irreducible k-points) on 4 vCPUs (AMD EPYC), summing to 13 s.", "Together these used 41 vCPU-minutes."]}}